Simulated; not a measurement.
{"formula": "Zr6IrPd5", "space_group": "Immm", "property": "Bader charges", "method": {"name": "r²SCAN, with Bader's analysis of the density", "program": "our DFT code", "known_error": "In our tests on over 100 crystals, our DFT code's and VASP's mean charges of an element differed by 0.01 e in the median, and by about 0.3 e at most, in perchlorates, where our DFT code's match a calculation with all the electrons."}, "notes": ["Sites are numbered by element in the order of the structure's list, and are given only where an element's atoms differ by 0.05 e or more.", "A Bader charge is not an oxidation state: in a salt it's usually smaller, and in an alloy it also counts how the atoms share the space.", "Our own script averages the atoms' charges, and gives any maximum of the density on a bond between two like atoms of a non-metal or metalloid to those atoms.", "Electrons between the atoms, as in an electride, count as an atom's unless the density has a maximum there.", "The values leave out spin–orbit coupling."], "values": {"mean_charges_e": {"Zr": 1.55, "Ir": -2.26, "Pd": -1.4}, "charges_of_unlike_sites_e": {"Zr1": 1.44, "Zr2": 1.6, "Pd1": -1.46, "Pd2": -1.36, "Pd3": -1.42}, "mean_basin_volumes_Å3": {"Zr": 14.3, "Ir": 26.0, "Pd": 22.1}}, "structure": {"cell": {"a": 4.618, "b": 6.613, "c": 14.57}, "sites": [["Zr", "4g", 0, 0.2404, 0], ["Zr", "8l", 0, 0.2549, 0.3413], ["Ir", "2b", 0, 0.5, 0.5], ["Pd", "2c", 0.5, 0.5, 0], ["Pd", "4i", 0, 0, 0.1886], ["Pd", "4j", 0.5, 0, 0.3225]], "relaxed_in": "r²SCAN", "starting_structure": "a calculated one from the Alexandria database"}, "ground_state": {"method": "r²SCAN", "program": "our DFT code", "energy_above_hull_meV_per_atom": 85, "magnetic_order": "none"}, "run_times": {"this_property": ["Our DFT code, r²SCAN single point with Bader charges (12 atoms, 432 k-points): 21 s on 16 vCPUs (Intel Xeon)."]}}